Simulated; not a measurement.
{"fragment": "H", "formula": "H", "face": "Al₃Ti(110)", "about": "Part of a network of reactions for the thermal atomic layer deposition of Al3Ti on itself. The slab was cut from the crystal at rev-vdW-DF2's lattice (a = 3.833, c = 8.610 Å), and is 8.1 Å thick, with its lowest 57% of atoms held and Al outermost. In rev-vdW-DF2 it had the lowest surface energy of 23 endings of 9 low-index faces that aren't polar, each in its smallest cell, at chemical potentials midway between those of the film's equilibria with its two neighbouring solids. In rev-vdW-DF2's tests of this slab with Cl, CO and an adatom, a finer k-mesh than the energies' moved an energy of adsorption by up to 0.03 eV (1.9%), a wider cell (where the site was the same) by 0.007 eV (0.5%), and more held layers by 0.07 eV (4.5%), where the percentages are of those energies' mean size.", "method": "Plane-wave PAW DFT. rev-vdW-DF2 made the structures and vibrations, from starts that learned potentials proposed, and r²SCAN+rVV10, optB88-vdW and RPBE are single points on those structures. optB88-vdW is close kin to rev-vdW-DF2, so their agreement shows little, and RPBE has no dispersion, so it binds large fragments too weakly. A star marks what is adsorbed. Each fragment is alone in its cell on a clean face, where a film that grows is crowded and rough. Energies are electronic, with no zero-point energy unless they say so. The slab is Al66Ti18, with its lowest 48 atoms held, in a cell of 1.40 nm² by 22.5 Å, with a dipole correction. Its k-mesh is 2×2 shifted for structures and 3×3 shifted for energies, which are extrapolated from a Gaussian smearing of 0.2 eV. Each energy had a search for lower electronic states. rev-vdW-DF2's also tested for a magnet, and the other methods have spin only where it found one. Free molecules and solids were relaxed in rev-vdW-DF2 too, in cells and meshes of their own, and each method has one cutoff for them and the slab. Atoms count as bonded within 1.22 times the sum of their covalent radii plus 0.1 Å, and hollows of different stacking aren't told apart. Wavenumbers are with the slab held still, so by the reduced mass the stretch of a bond to one of its atoms is too low, by up to about half where that atom is much the lighter.", "search": "The learned potential PET-MAD relaxed 32 starts, which were made by docking it at random sites. Another learned potential relaxed 48 more starts. DFT relaxed 5 of the proposed structures.", "known_errors": ["Against 9 binding energies of H, O and small molecules on Ru, Rh and Ir, derived from measurements, the mean absolute error was 0.33 eV (29% of the mean size) in rev-vdW-DF2, 0.49 (43%) in r²SCAN+rVV10, 0.33 (29%) in optB88-vdW and 0.29 (25%) in RPBE. In rev-vdW-DF2, all of them were too strong. RPBE's error is mostly that of NH₃ and two alkanes, which it binds too weakly or not at all. In rev-vdW-DF2, 7 differences between them of over 0.2 eV (0.61 on average) were 25% off, and 100% had the right sign. So rev-vdW-DF2 missed our pass mark (0.2 eV and 25%, with differences under 50% off and 85% right in sign). Trends between faces are barely tested. No measured case had a halogen, a precursor or a large ligand, or was on Mo or a compound.", "A random 75 early fragments were searched again, about three times as hard and from another seed. In rev-vdW-DF2 that found a state over 0.1 eV lower (3% of a mean formation energy) in 6 of them, by at most 0.8 eV. The larger ones among them had had about 50 to 65 starts on PET-MAD, where later ones have 112."], "formation_energy_eV": {"reaction": "0.5 H2(g) → H*", "rev-vdW-DF2": -0.15, "r²SCAN+rVV10": -0.18, "optB88-vdW": -0.14, "RPBE": 0.01, "range": "0.19 eV, 158% of their mean size (0.04 eV without RPBE)", "signs": "too near zero to tell"}, "in_rev-vdW-DF2": {"bonded": "H to 2 Al and 1 Ti", "bonds_to_the_slab_Å": {"H1–Al(s)": [1.85, 1.9], "H1–Ti(s)": [1.89]}, "bader_charge_e": -0.88, "work_function_eV": {"clean": 4.3, "with_it": 4.27}, "d_band_centre_of_the_bonded_atoms_when_clean_eV": 1.23, "largest_move_of_a_slab_atom_Å": 0.14, "wavenumbers_cm-1": "734 807 1179", "poses_and_their_eV_above_it_on_the_structures_mesh": [["H to 2 Al and 1 Ti", 0.0], ["H to 2 Al and 1 Ti", 0.04], ["H to 2 Al", 0.23], ["H to 1 Al", 0.35]], "structure_Å": "H1 0.00 0.00 0.02; Ti(s) 1.36 -0.40 -1.24; Al(s) -1.37 -0.47 -1.21; Al(s) 0.08 1.85 0.02"}, "run_times": ["a search for a fragment's poses with the learned potential PET-MAD (85 atoms): 64 s on 16 vCPUs (Intel Xeon).", "relaxations with a learned potential, and not DFT (85 atoms): 3 s on one shared H100.", "rev-vdW-DF2 relaxation of a slab, 6 runs (84 to 85 atoms): 22 to 97 s each on 16 vCPUs (AMD EPYC, Intel Xeon).", "rev-vdW-DF2 single point on a slab, with a search for lower electronic states, 3 runs (84 to 85 atoms): 23 to 285 s each on 16 vCPUs (AMD EPYC).", "r²SCAN+rVV10 single point on a slab, with a search for lower electronic states, 2 runs (84 to 85 atoms): 85 to 110 s each on 16 vCPUs (AMD EPYC).", "optB88-vdW single point on a slab, with a search for lower electronic states, 2 runs (84 to 85 atoms): 43 to 66 s each on 16 vCPUs (AMD EPYC, Intel Xeon).", "RPBE single point on a slab, with a search for lower electronic states, 2 runs (84 to 85 atoms): 25 to 31 s each on 16 vCPUs (AMD EPYC).", "rev-vdW-DF2 force constants of an adsorbate by finite differences in the DFT code (85 atoms): 108 s on 16 vCPUs (Intel Xeon)."]}